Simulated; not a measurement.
{"formula": "LaMgPd4Sb2", "space_group": "R-3m", "property": "electric field gradients and quadrupole couplings", "method": {"name": "r²SCAN", "program": "our DFT code", "known_error": "In our tests on 74 crystals, 83 quadrupole couplings of various elements lay typically 10% from the measured ones, and within 25% four times in five, though small ones can be far off."}, "notes": ["The gradients are for atoms at rest. Vzz is the tensor's principal value of largest size. A coupling is the size of eQVzz/h, for the isotope's tabulated quadrupole moment Q (Stone, IAEA, INDC(NDS)-0833, 2021). A site's number counts its element's sites in the structure's order.", "Spin–orbit coupling is left out, which can move the gradients at and beside Sb. In our tests it moved some heavy elements' by next to nothing, and Bi's in Bi₂Se₃ by over half."], "caution": "Some of these results are doubtful; see the notes after them.", "values": {"sites": {"La": {"Vzz_1e21_V_per_m2": -2.99, "asymmetry": 0.0, "isotope": "139La", "quadrupole_coupling_size_MHz": 14.9, "highest_NQR_line_MHz": 3.19}, "Mg": {"Vzz_1e21_V_per_m2": 0.2, "asymmetry": 0.0, "isotope": "25Mg", "quadrupole_coupling_size_MHz": 0.965, "highest_NQR_line_MHz": 0.289}, "Pd1": {"Vzz_1e21_V_per_m2": -1.12, "asymmetry": 0.0, "isotope": "105Pd", "quadrupole_coupling_size_MHz": 17.9, "highest_NQR_line_MHz": 5.37}, "Pd2": {"Vzz_1e21_V_per_m2": 8.32, "asymmetry": 0.0, "isotope": "105Pd", "quadrupole_coupling_size_MHz": 133, "highest_NQR_line_MHz": 39.8}, "Sb": {"Vzz_1e21_V_per_m2": -2.86, "asymmetry": 0.0, "Vzz_axis": "along c (towards a neighbouring Pd)", "isotope": "121Sb", "quadrupole_coupling_size_MHz": 37.5, "highest_NQR_line_MHz": 11.3}}}, "structure": {"cell": {"a": 4.549, "c": 26.442}, "sites": [["La", "3a", 0, 0, 0], ["Mg", "3b", 0, 0, 0.5], ["Pd", "6c", 0, 0, 0.1394], ["Pd", "6c", 0, 0, 0.4027], ["Sb", "6c", 0, 0, 0.2453]], "relaxed_in": "r²SCAN", "starting_structure": "a calculated one from the Alexandria database"}, "ground_state": {"method": "r²SCAN", "program": "our DFT code", "energy_above_hull_meV_per_atom": 80, "magnetic_order": "none"}, "notes_on_the_results": {"notes": ["By Löwdin's projections, Sb's p orbital along the axis of Vzz holds 1.29 electrons, and the two across it 1.21 each on average. These counts move charge from anions to cations, so they compare only between sites with like neighbours, and to about 0.03 electron. In our tests an imbalance of under 0.2 electron followed the gradient poorly.", "The gradient at Pd1 and Pd2 is what is left of large parts that cancel. In our repeats of gradients over 0.3 × 10²¹ V/m² that passed our other checks, our DFT code's and VASP's sizes differed by over a quarter at 3 of 36 sites of Pd and 12 of 55 of Pt.", "At La, Mg, Pd1 and Pd2, a coarser mesh of k-points may change the gradient by up to a quarter, or by 0.04 × 10²¹ V/m² where it is small."]}, "run_times": {"this_property": ["Our DFT code, r²SCAN single point with electric field gradients, 2 runs (8 atoms): 9 s (1,372 k-points) and 18 s (2,916 k-points) on 16 vCPUs (AMD EPYC).", "Our DFT code, r²SCAN single point (8 atoms, 722 k-points): 32 s on 4 vCPUs (AMD EPYC).", "Together these used 9.3 vCPU-minutes."]}}